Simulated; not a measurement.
{"material": "amorphous Be₁O₀.₆₁N₀.₂₆ on 4H-SiC", "family": "amorphous insulators on GaN and silicon carbide", "design": {"channel": "4H-SiC", "host": "Be", "guest": null, "share": 0.5, "nitrogen": 0.3}, "what": "one periodic stack of amorphous Be₁O₀.₆₁N₀.₂₆ and 4H-SiC(0001), with two interfaces", "formula": "Be81C120H24N24O57Si120", "method": "Quenched from the melt with the learned potential PET-MAD, and partly relaxed in r²SCAN with the channel's inner planes held. The barriers use this stack's line-up, HSE06 edges for the channel, and dielectric-dependent PBE0 edges for the vibrating glass. The channel is two mirrored halves, whose backs are capped with hydrogen and face each other across a gap.", "check_against_measurements": {"summary": "Barriers for holes were compared with 18 photoemission values from three groups, mostly of simple oxides on GaN. A change of insulator within one group's values was 0.63 eV off, against 1.03 eV for predicting no change, but among the metal oxides alone it was hardly better than predicting no change. Barriers for electrons failed the same check (1.6 eV off, no better than no change), and oxynitrides, the interface's own dipole and the other properties are unchecked.", "properties": {"barrier for holes": {"bar": "missed, with an error in a change of 0.63 eV, where 0.5 was allowed and predicting no change gives 1.03", "least_change_taken_as_resolved": "0.65 eV"}}, "failed": {"barrier for electrons": "an error in a change of 1.63 eV, against a bar of 0.50 and 1.60 for predicting no change"}}, "known_limit": "Against 12 measured cases on GaN and SiC, ten of this method's conduction edges were within about 0.8 eV, as often high as low. MgO's was about 3 eV too low, and that of an oxide of Al and Ti 1.5 eV too high. So a change in the barrier for electrons between insulators was no better than predicting none.", "caveats": ["By our own rule, a cell is partly crystallised if its cations' strongest Bragg peak is over half a perfect crystal's. Glassy ones have 0.15 to 0.4 of it, and some lie between.", "The hybrid's gaps of these glasses can miss those of real films by about 2 eV either way. Silica's is 9.9 eV against a measured 8.9 (Afanas'ev and Stesmans, 2000), and MgO's barriers on GaN are 2.3 eV for holes and 0.1 for electrons, against a measured 1.2 and 2.8 (Supardan and colleagues, 2019)."], "quench_ps": 15.0, "partly_crystallised": false, "strongest_bragg_peak_of_the_cations": 0.242, "barriers_ev": {"electrons": 1.554, "holes": 1.895}, "r2scan_gap_at_one_k_point_ev": 3.098, "largest_force_left_ev_angstrom": 0.136, "structure_from_learned_potential": {"lattice_angstrom": [[9.228, 5.328, 0.0], [-9.228, 5.328, 0.0], [0.0, 0.0, 43.453]], "sites_fractional": [["Si", 0.0106, 0.5016, 0.6321], ["Si", 0.167, 0.8362, 0.631], ["Si", 0.0012, 0.0054, 0.6318], ["Si", 0.1676, 0.3315, 0.6301], ["Si", 0.3371, 0.6711, 0.6307], ["Si", 0.3326, 0.1656, 0.6294], ["Si", 0.498, 0.5037, 0.6291], ["Si", 0.6687, 0.8404, 0.6301], ["Si", 0.4983, 0.0003, 0.6297], ["Si", 0.6706, 0.346, 0.6321], ["Si", 0.8344, 0.6757, 0.6317], ["Si", 0.836, 0.1727, 0.6314], ["C", 0.1692, 0.6706, 0.6169], ["C", 0.3329, 0.0007, 0.6154], ["C", 0.1685, 0.1679, 0.6156], ["C", 0.332, 0.5015, 0.6159], ["C", 0.5013, 0.8365, 0.6151], ["C", 0.5007, 0.3362, 0.6168], ["C", 0.6663, 0.6691, 0.616], ["C", 0.8361, 0.0057, 0.6158], ["C", 0.6668, 0.1733, 0.6182], ["C", 0.8412, 0.5069, 0.6184], ["C", 0.0017, 0.8379, 0.6167], ["C", 0.0032, 0.336, 0.6159], ["Si", 0.1667, 0.6672, 0.573], ["Si", 0.3327, 0.9996, 0.5723], ["Si", 0.1663, 0.1664, 0.5725], ["Si", 0.3329, 0.5003, 0.5725], ["Si", 0.5002, 0.8338, 0.5724], ["Si", 0.5003, 0.3336, 0.5727], ["Si", 0.6668, 0.6673, 0.5727], ["Si", 0.8341, 0.001, 0.5729], ["Si", 0.6668, 0.168, 0.5735], ["Si", 0.8352, 0.5012, 0.5736], ["Si", 0.0001, 0.8341, 0.5731], ["Si", 0.0005, 0.3337, 0.5727], ["C", 0.1667, 0.5, 0.5584], ["C", 0.3333, 0.8333, 0.5584], ["C", 0.1667, 1.0, 0.5584], ["C", 0.3333, 0.3333, 0.5584], ["C", 0.5, 0.6667, 0.5584], ["C", 0.5, 0.1667, 0.5584], ["C", 0.6667, 0.5, 0.5584], ["C", 0.8333, 0.8333, 0.5584], ["C", 0.6667, 1.0, 0.5584], ["C", 0.8333, 0.3333, 0.5584], ["C", 0.0, 0.6667, 0.5584], ["C", 0.0, 0.1667, 0.5584], ["Si", 0.1667, 0.5, 0.5148], ["Si", 0.3333, 0.8333, 0.5148], ["Si", 0.1667, 1.0, 0.5148], ["Si", 0.3333, 0.3333, 0.5148], ["Si", 0.5, 0.6667, 0.5148], ["Si", 0.5, 0.1667, 0.5148], ["Si", 0.6667, 0.5, 0.5148], ["Si", 0.8333, 0.8333, 0.5148], ["Si", 0.6667, 1.0, 0.5148], ["Si", 0.8333, 0.3333, 0.5148], ["Si", 0.0, 0.6667, 0.5148], ["Si", 0.0, 0.1667, 0.5148], ["C", 0.1667, 0.6667, 0.5003], ["C", 0.3333, 0.0, 0.5003], ["C", 0.1667, 0.1667, 0.5003], ["C", 0.3333, 0.5, 0.5003], ["C", 0.5, 0.8333, 0.5003], ["C", 0.5, 0.3333, 0.5003], ["C", 0.6667, 0.6667, 0.5003], ["C", 0.8333, 0.0, 0.5003], ["C", 0.6667, 0.1667, 0.5003], ["C", 0.8333, 0.5, 0.5003], ["C", 0.0, 0.8333, 0.5003], ["C", 0.0, 0.3333, 0.5003], ["Si", 0.1667, 0.6667, 0.4568], ["Si", 0.3333, 0.0, 0.4568], ["Si", 0.1667, 0.1667, 0.4568], ["Si", 0.3333, 0.5, 0.4568], ["Si", 0.5, 0.8333, 0.4568], ["Si", 0.5, 0.3333, 0.4568], ["Si", 0.6667, 0.6667, 0.4568], ["Si", 0.8333, 0.0, 0.4568], ["Si", 0.6667, 0.1667, 0.4568], ["Si", 0.8333, 0.5, 0.4568], ["Si", 0.0, 0.8333, 0.4568], ["Si", 0.0, 0.3333, 0.4568], ["C", 1.0, 0.5, 0.4425], ["C", 0.1667, 0.8333, 0.4425], ["C", 0.0, 0.0, 0.4425], ["C", 0.1667, 0.3333, 0.4425], ["C", 0.3333, 0.6667, 0.4425], ["C", 0.3333, 0.1667, 0.4425], ["C", 0.5, 0.5, 0.4425], ["C", 0.6667, 0.8333, 0.4425], ["C", 0.5, 1.0, 0.4425], ["C", 0.6667, 0.3333, 0.4425], ["C", 0.8333, 0.6667, 0.4425], ["C", 0.8333, 0.1667, 0.4425], ["Si", 1.0, 0.5, 0.3989], ["Si", 0.1667, 0.8333, 0.3989], ["Si", 0.0, 0.0, 0.3989], ["Si", 0.1667, 0.3333, 0.3989], ["Si", 0.3333, 0.6667, 0.3989], ["Si", 0.3333, 0.1667, 0.3989], ["Si", 0.5, 0.5, 0.3989], ["Si", 0.6667, 0.8333, 0.3989], ["Si", 0.5, 1.0, 0.3989], ["Si", 0.6667, 0.3333, 0.3989], ["Si", 0.8333, 0.6667, 0.3989], ["Si", 0.8333, 0.1667, 0.3989], ["C", 0.1667, 0.6667, 0.3844], ["C", 0.3333, 0.0, 0.3844], ["C", 0.1667, 0.1667, 0.3844], ["C", 0.3333, 0.5, 0.3844], ["C", 0.5, 0.8333, 0.3844], ["C", 0.5, 0.3333, 0.3844], ["C", 0.6667, 0.6667, 0.3844], ["C", 0.8333, 0.0, 0.3844], ["C", 0.6667, 0.1667, 0.3844], ["C", 0.8333, 0.5, 0.3844], ["C", 0.0, 0.8333, 0.3844], ["C", 0.0, 0.3333, 0.3844], ["H", 0.1667, 0.6667, 0.3597], ["H", 0.3333, 0.0, 0.3597], ["H", 0.1667, 0.1667, 0.3597], ["H", 0.3333, 0.5, 0.3597], ["H", 0.5, 0.8333, 0.3597], ["H", 0.5, 0.3333, 0.3597], ["H", 0.6667, 0.6667, 0.3597], ["H", 0.8333, 0.0, 0.3597], ["H", 0.6667, 0.1667, 0.3597], ["H", 0.8333, 0.5, 0.3597], ["H", 0.0, 0.8333, 0.3597], ["H", 0.0, 0.3333, 0.3597], ["Si", 0.9948, 0.4989, 0.0001], ["Si", 0.1627, 0.8306, 0.9996], ["Si", 0.997, 0.9988, 0.0002], ["Si", 0.1599, 0.3319, 0.9996], ["Si", 0.3268, 0.6646, 0.0006], ["Si", 0.3268, 0.1665, 0.9993], ["Si", 0.4945, 0.5003, 0.0001], ["Si", 0.6681, 0.8336, 0.9983], ["Si", 0.5051, 0.0001, 0.0006], ["Si", 0.6622, 0.3307, 0.0012], ["Si", 0.8324, 0.6697, 0.9976], ["Si", 0.8335, 0.17, 0.0014], ["C", 0.1623, 0.6655, 0.0146], ["C", 0.3335, 0.0, 0.0124], ["C", 0.1631, 0.167, 0.0149], ["C", 0.3282, 0.4989, 0.0146], ["C", 0.4979, 0.8301, 0.0137], ["C", 0.4957, 0.3328, 0.0137], ["C", 0.6651, 0.6662, 0.0135], ["C", 0.8311, 0.001, 0.0145], ["C", 0.6661, 0.1671, 0.0159], ["C", 0.8294, 0.5009, 0.0137], ["C", 0.9985, 0.8328, 0.0145], ["C", 0.9981, 0.3354, 0.0151], ["Si", 0.1657, 0.6663, 0.0581], ["Si", 0.3331, 0.0001, 0.0573], ["Si", 0.166, 0.1669, 0.0579], ["Si", 0.3324, 0.4997, 0.058], ["Si", 0.5, 0.8325, 0.0577], ["Si", 0.499, 0.3333, 0.0578], ["Si", 0.6669, 0.6669, 0.0573], ["Si", 0.8329, 0.0, 0.0578], ["Si", 0.6667, 0.1667, 0.0587], ["Si", 0.8328, 0.5007, 0.0576], ["Si", 0.9995, 0.8329, 0.0577], ["Si", 0.9999, 0.3338, 0.0583], ["C", 0.1667, 0.5, 0.0723], ["C", 0.3333, 0.8333, 0.0723], ["C", 0.1667, 1.0, 0.0723], ["C", 0.3333, 0.3333, 0.0723], ["C", 0.5, 0.6667, 0.0723], ["C", 0.5, 0.1667, 0.0723], ["C", 0.6667, 0.5, 0.0723], ["C", 0.8333, 0.8333, 0.0723], ["C", 0.6667, 1.0, 0.0723], ["C", 0.8333, 0.3333, 0.0723], ["C", 0.0, 0.6667, 0.0723], ["C", 0.0, 0.1667, 0.0723], ["Si", 0.1667, 0.5, 0.1159], ["Si", 0.3333, 0.8333, 0.1159], ["Si", 0.1667, 1.0, 0.1159], ["Si", 0.3333, 0.3333, 0.1159], ["Si", 0.5, 0.6667, 0.1159], ["Si", 0.5, 0.1667, 0.1159], ["Si", 0.6667, 0.5, 0.1159], ["Si", 0.8333, 0.8333, 0.1159], ["Si", 0.6667, 1.0, 0.1159], ["Si", 0.8333, 0.3333, 0.1159], ["Si", 0.0, 0.6667, 0.1159], ["Si", 0.0, 0.1667, 0.1159], ["C", 0.1667, 0.6667, 0.1304], ["C", 0.3333, 0.0, 0.1304], ["C", 0.1667, 0.1667, 0.1304], ["C", 0.3333, 0.5, 0.1304], ["C", 0.5, 0.8333, 0.1304], ["C", 0.5, 0.3333, 0.1304], ["C", 0.6667, 0.6667, 0.1304], ["C", 0.8333, 0.0, 0.1304], ["C", 0.6667, 0.1667, 0.1304], ["C", 0.8333, 0.5, 0.1304], ["C", 0.0, 0.8333, 0.1304], ["C", 0.0, 0.3333, 0.1304], ["Si", 0.1667, 0.6667, 0.1738], ["Si", 0.3333, 0.0, 0.1738], ["Si", 0.1667, 0.1667, 0.1738], ["Si", 0.3333, 0.5, 0.1738], ["Si", 0.5, 0.8333, 0.1738], ["Si", 0.5, 0.3333, 0.1738], ["Si", 0.6667, 0.6667, 0.1738], ["Si", 0.8333, 0.0, 0.1738], ["Si", 0.6667, 0.1667, 0.1738], ["Si", 0.8333, 0.5, 0.1738], ["Si", 0.0, 0.8333, 0.1738], ["Si", 0.0, 0.3333, 0.1738], ["C", 1.0, 0.5, 0.1882], ["C", 0.1667, 0.8333, 0.1882], ["C", 0.0, 0.0, 0.1882], ["C", 0.1667, 0.3333, 0.1882], ["C", 0.3333, 0.6667, 0.1882], ["C", 0.3333, 0.1667, 0.1882], ["C", 0.5, 0.5, 0.1882], ["C", 0.6667, 0.8333, 0.1882], ["C", 0.5, 1.0, 0.1882], ["C", 0.6667, 0.3333, 0.1882], ["C", 0.8333, 0.6667, 0.1882], ["C", 0.8333, 0.1667, 0.1882], ["Si", 1.0, 0.5, 0.2318], ["Si", 0.1667, 0.8333, 0.2318], ["Si", 0.0, 0.0, 0.2318], ["Si", 0.1667, 0.3333, 0.2318], ["Si", 0.3333, 0.6667, 0.2318], ["Si", 0.3333, 0.1667, 0.2318], ["Si", 0.5, 0.5, 0.2318], ["Si", 0.6667, 0.8333, 0.2318], ["Si", 0.5, 1.0, 0.2318], ["Si", 0.6667, 0.3333, 0.2318], ["Si", 0.8333, 0.6667, 0.2318], ["Si", 0.8333, 0.1667, 0.2318], ["C", 0.1667, 0.6667, 0.2463], ["C", 0.3333, 0.0, 0.2463], ["C", 0.1667, 0.1667, 0.2463], ["C", 0.3333, 0.5, 0.2463], ["C", 0.5, 0.8333, 0.2463], ["C", 0.5, 0.3333, 0.2463], ["C", 0.6667, 0.6667, 0.2463], ["C", 0.8333, 0.0, 0.2463], ["C", 0.6667, 0.1667, 0.2463], ["C", 0.8333, 0.5, 0.2463], ["C", 0.0, 0.8333, 0.2463], ["C", 0.0, 0.3333, 0.2463], ["H", 0.1667, 0.6667, 0.2709], ["H", 0.3333, 0.0, 0.2709], ["H", 0.1667, 0.1667, 0.2709], ["H", 0.3333, 0.5, 0.2709], ["H", 0.5, 0.8333, 0.2709], ["H", 0.5, 0.3333, 0.2709], ["H", 0.6667, 0.6667, 0.2709], ["H", 0.8333, 0.0, 0.2709], ["H", 0.6667, 0.1667, 0.2709], ["H", 0.8333, 0.5, 0.2709], ["H", 0.0, 0.8333, 0.2709], ["H", 0.0, 0.3333, 0.2709], ["Be", 0.1294, 0.2308, 0.7389], ["O", 0.0111, 0.4676, 0.7665], ["Be", 0.0077, 0.5791, 0.7915], ["N", 0.8492, 0.5337, 0.723], ["Be", 0.501, 0.8394, 0.6813], ["O", 0.0292, 0.0852, 0.8668], ["Be", 0.1751, 0.1631, 0.6828], ["O", 0.3074, 0.6515, 0.962], ["Be", 0.3374, 0.0029, 0.6802], ["N", 0.3456, 0.6725, 0.6702], ["O", 0.1618, 0.3123, 0.6684], ["Be", 0.9096, 0.3137, 0.785], ["Be", 0.9152, 0.1409, 0.8874], ["O", 0.0226, 0.8333, 0.7179], ["Be", 0.222, 0.711, 0.764], ["N", 0.6687, 0.8531, 0.6691], ["Be", 0.4092, 0.1547, 0.8785], ["Be", 0.9888, 0.9974, 0.8354], ["O", 0.0577, 0.8895, 0.9107], ["Be", 0.3925, 0.7816, 0.8978], ["Be", 0.2047, 0.673, 0.8724], ["Be", 0.8713, 0.1524, 0.8332], ["Be", 0.6765, 0.1757, 0.7549], ["Be", 0.7073, 0.7408, 0.7665], ["Be", 0.1883, 0.6201, 0.6877], ["Be", 0.5761, 0.8976, 0.9432], ["Be", 0.9858, 0.3263, 0.9461], ["Be", 0.1468, 0.8102, 0.8282], ["Be", 0.2233, 0.9268, 0.7873], ["O", 0.4727, 0.9799, 0.6675], ["O", 0.1789, 0.1831, 0.9133], ["N", 0.5471, 0.9097, 0.9074], ["Be", 0.8269, 0.3224, 0.9007], ["O", 0.1935, 0.3657, 0.8631], ["O", 0.5009, 0.8561, 0.7189], ["Be", 0.8456, 0.9662, 0.9455], ["O", 0.5516, 0.4215, 0.7208], ["O", 0.3289, 0.4744, 0.9165], ["Be", 0.3156, 0.501, 0.9518], ["Be", 0.0002, 0.5497, 0.7334], ["O", 0.4931, 0.3249, 0.9173], ["O", 0.0428, 0.4947, 0.6704], ["O", 0.3192, 0.1963, 0.8587], ["Be", 0.5384, 0.5782, 0.735], ["O", 0.4845, 0.4966, 0.6681], ["Be", 0.8083, 0.4988, 0.8841], ["Be", 0.9937, 0.9159, 0.7489], ["Be", 0.694, 0.4096, 0.7361], ["N", 0.8711, 0.7637, 0.7675], ["Be", 0.8881, 0.6944, 0.736], ["O", 0.9826, 0.4908, 0.9615], ["Be", 0.5175, 0.0472, 0.9028], ["O", 0.7869, 0.0284, 0.7151], ["Be", 0.864, 0.7615, 0.8473], ["Be", 0.6934, 0.7004, 0.941], ["N", 0.0141, 0.8548, 0.8294], ["O", 0.3552, 0.053, 0.9086], ["Be", 0.215, 0.7177, 0.9428], ["O", 0.8704, 0.5087, 0.8117], ["O", 0.1525, 0.811, 0.9615], ["O", 0.2417, 0.2026, 0.719], ["O", 0.8667, 0.0201, 0.8154], ["Be", 0.9811, 0.852, 0.6839], ["Be", 0.6768, 0.1689, 0.9516], ["Be", 0.8109, 0.544, 0.6876], ["O", 0.189, 0.1858, 0.8075], ["N", 0.3809, 0.6599, 0.8685], ["Be", 0.9038, 0.1431, 0.7376], ["Be", 0.1675, 0.3313, 0.9194], ["O", 0.8089, 0.4617, 0.9173], ["Be", 0.4196, 0.7798, 0.8422], ["Be", 0.0044, 0.8455, 0.9458], ["N", 0.8529, 0.1837, 0.6702], ["O", 0.8551, 0.001, 0.9103], ["Be", 0.7044, 0.9664, 0.8922], ["O", 0.4093, 0.1957, 0.7564], ["N", 0.9863, 0.31, 0.906], ["O", 0.6556, 0.3049, 0.9638], ["O", 0.2855, 0.8192, 0.8454], ["N", 0.7772, 0.3604, 0.863], ["Be", 0.2948, 0.1472, 0.825], ["N", 0.1478, 0.3318, 0.9597], ["Be", 0.5529, 0.4157, 0.6851], ["Be", 0.3736, 0.6993, 0.7313], ["N", 0.0054, 0.0117, 0.672], ["Be", 0.6632, 0.8773, 0.7298], ["O", 0.0338, 0.3029, 0.7212], ["Be", 0.4917, 0.0021, 0.7287], ["O", 0.0713, 0.5308, 0.8589], ["O", 0.3214, 0.1473, 0.6677], ["N", 0.992, 0.0743, 0.7554], ["O", 0.322, 0.9775, 0.7172], ["N", 0.8407, 0.6776, 0.9573], ["Be", 0.8406, 0.0246, 0.7787], ["Be", 0.1449, 0.1578, 0.9511], ["Be", 0.4902, 0.4691, 0.9253], ["Be", 0.5443, 0.8903, 0.7839], ["Be", 0.1095, 0.4163, 0.7483], ["O", 0.5503, 0.8735, 0.8212], ["N", 0.7654, 0.0846, 0.8627], ["Be", 0.2756, 0.0759, 0.7378], ["Be", 0.7362, 0.1329, 0.6983], ["Be", 0.7116, 0.9228, 0.8381], ["Be", 0.4536, 0.1172, 0.7803], ["Be", 0.448, 0.6039, 0.8963], ["O", 0.6779, 0.7305, 0.7215], ["O", 0.3703, 0.7137, 0.7705], ["Be", 0.7175, 0.4265, 0.7938], ["O", 0.8346, 0.1901, 0.9628], ["O", 0.6734, 0.3925, 0.6698], ["O", 0.7903, 0.6095, 0.8644], ["Be", 0.8406, 0.0164, 0.6806], ["O", 0.1591, 0.9867, 0.7642], ["O", 0.3934, 0.5662, 0.7204], ["Be", 0.1694, 0.8215, 0.7115], ["O", 0.5448, 0.0094, 0.9633], ["O", 0.1986, 0.3645, 0.7655], ["Be", 0.0841, 0.4088, 0.8769], ["N", 0.3481, 0.0428, 0.8098], ["O", 0.6887, 0.3275, 0.7668], ["Be", 0.882, 0.5523, 0.9463], ["N", 0.176, 0.6675, 0.725], ["N", 0.5516, 0.5898, 0.7727], ["Be", 0.3489, 0.1822, 0.9273], ["O", 0.4705, 0.5021, 0.9627], ["Be", 0.207, 0.8914, 0.9088], ["Be", 0.401, 0.9881, 0.8383], ["N", 0.6021, 0.628, 0.9089], ["O", 0.3608, 0.4893, 0.8143], ["Be", 0.4052, 0.2967, 0.7333], ["O", 0.525, 0.0251, 0.7674], ["O", 0.5094, 0.096, 0.8638], ["O", 0.6125, 0.4371, 0.817], ["Be", 0.0315, 0.0167, 0.9008], ["O", 0.2999, 0.1665, 0.962], ["Be", 0.2363, 0.3435, 0.7985], ["O", 0.9341, 0.3042, 0.8192], ["Be", 0.1123, 0.092, 0.7795], ["Be", 0.0164, 0.3151, 0.6834], ["O", 0.6338, 0.1557, 0.719], ["O", 0.1766, 0.8492, 0.6698], ["O", 0.8222, 0.1746, 0.7661], ["Be", 0.9243, 0.4251, 0.8402], ["N", 0.1285, 0.7472, 0.7903], ["N", 0.9998, 0.9981, 0.9608], ["Be", 0.7155, 0.7464, 0.6864], ["Be", 0.3117, 0.5072, 0.8489], ["Be", 0.3948, 0.5634, 0.6855], ["N", 0.8327, 0.6934, 0.6714], ["Be", 0.526, 0.5019, 0.803], ["Be", 0.1933, 0.2204, 0.8711], ["Be", 0.4144, 0.6006, 0.7833], ["N", 0.6814, 0.8409, 0.9586], ["N", 0.2312, 0.7504, 0.9068], ["O", 0.6834, 0.8871, 0.7678], ["Be", 0.6374, 0.3311, 0.9278], ["O", 0.7442, 0.8042, 0.8547], ["Be", 0.6932, 0.6784, 0.8789], ["Be", 0.6821, 0.1821, 0.8615], ["O", 0.6626, 0.1964, 0.9156], ["Be", 0.7371, 0.471, 0.8406], ["Be", 0.9747, 0.7808, 0.7948]]}, "structure_after_r2scan": {"lattice_angstrom": [[9.228, 5.328, 0.0], [-9.228, 5.328, 0.0], [0.0, 0.0, 43.453]], "sites_fractional": [["Si", 0.0101, 0.4983, 0.6319], ["Si", 0.1674, 0.833, 0.6308], ["Si", 0.0016, 0.0026, 0.632], ["Si", 0.168, 0.329, 0.63], ["Si", 0.3371, 0.6681, 0.6308], ["Si", 0.3333, 0.163, 0.6295], ["Si", 0.4985, 0.5013, 0.6289], ["Si", 0.6688, 0.838, 0.6302], ["Si", 0.4987, 0.9979, 0.6298], ["Si", 0.6702, 0.3429, 0.6318], ["Si", 0.8343, 0.6728, 0.6317], ["Si", 0.8362, 0.1705, 0.6315], ["C", 0.1692, 0.6675, 0.6169], ["C", 0.3334, 0.9983, 0.6154], ["C", 0.1691, 0.1654, 0.6157], ["C", 0.3323, 0.499, 0.6159], ["C", 0.5012, 0.8342, 0.6152], ["C", 0.5005, 0.3338, 0.6167], ["C", 0.6664, 0.6671, 0.616], ["C", 0.8364, 0.0034, 0.6158], ["C", 0.6666, 0.1705, 0.6182], ["C", 0.8409, 0.5041, 0.6184], ["C", 0.0021, 0.8353, 0.6167], ["C", 0.0035, 0.3332, 0.6158], ["Si", 0.1667, 0.667, 0.573], ["Si", 0.3328, 0.9994, 0.5724], ["Si", 0.1664, 0.1662, 0.5726], ["Si", 0.3328, 0.5, 0.5726], ["Si", 0.5001, 0.8335, 0.5725], ["Si", 0.5001, 0.3333, 0.5727], ["Si", 0.6667, 0.6671, 0.5727], ["Si", 0.8342, 0.0009, 0.5729], ["Si", 0.6667, 0.1678, 0.5735], ["Si", 0.8354, 0.501, 0.5736], ["Si", 0.0002, 0.8339, 0.5731], ["Si", 0.0006, 0.3335, 0.5727], ["C", 0.1667, 0.5, 0.5584], ["C", 0.3333, 0.8333, 0.5584], ["C", 0.1667, 1.0, 0.5584], ["C", 0.3333, 0.3333, 0.5584], ["C", 0.5, 0.6667, 0.5584], ["C", 0.5, 0.1667, 0.5584], ["C", 0.6667, 0.5, 0.5584], ["C", 0.8333, 0.8333, 0.5584], ["C", 0.6667, 1.0, 0.5584], ["C", 0.8333, 0.3333, 0.5584], ["C", 0.0, 0.6667, 0.5584], ["C", 0.0, 0.1667, 0.5584], ["Si", 0.1667, 0.5, 0.5148], ["Si", 0.3333, 0.8333, 0.5148], ["Si", 0.1667, 1.0, 0.5148], ["Si", 0.3333, 0.3333, 0.5148], ["Si", 0.5, 0.6667, 0.5148], ["Si", 0.5, 0.1667, 0.5148], ["Si", 0.6667, 0.5, 0.5148], ["Si", 0.8333, 0.8333, 0.5148], ["Si", 0.6667, 1.0, 0.5148], ["Si", 0.8333, 0.3333, 0.5148], ["Si", 0.0, 0.6667, 0.5148], ["Si", 0.0, 0.1667, 0.5148], ["C", 0.1667, 0.6667, 0.5003], ["C", 0.3333, 0.0, 0.5003], ["C", 0.1667, 0.1667, 0.5003], ["C", 0.3333, 0.5, 0.5003], ["C", 0.5, 0.8333, 0.5003], ["C", 0.5, 0.3333, 0.5003], ["C", 0.6667, 0.6667, 0.5003], ["C", 0.8333, 0.0, 0.5003], ["C", 0.6667, 0.1667, 0.5003], ["C", 0.8333, 0.5, 0.5003], ["C", 0.0, 0.8333, 0.5003], ["C", 0.0, 0.3333, 0.5003], ["Si", 0.1667, 0.6667, 0.4568], ["Si", 0.3333, 0.0, 0.4568], ["Si", 0.1667, 0.1667, 0.4568], ["Si", 0.3333, 0.5, 0.4568], ["Si", 0.5, 0.8333, 0.4568], ["Si", 0.5, 0.3333, 0.4568], ["Si", 0.6667, 0.6667, 0.4568], ["Si", 0.8333, 0.0, 0.4568], ["Si", 0.6667, 0.1667, 0.4568], ["Si", 0.8333, 0.5, 0.4568], ["Si", 0.0, 0.8333, 0.4568], ["Si", 0.0, 0.3333, 0.4568], ["C", 1.0, 0.5, 0.4425], ["C", 0.1667, 0.8333, 0.4425], ["C", 0.0, 0.0, 0.4425], ["C", 0.1667, 0.3333, 0.4425], ["C", 0.3333, 0.6667, 0.4425], ["C", 0.3333, 0.1667, 0.4425], ["C", 0.5, 0.5, 0.4425], ["C", 0.6667, 0.8333, 0.4425], ["C", 0.5, 1.0, 0.4425], ["C", 0.6667, 0.3333, 0.4425], ["C", 0.8333, 0.6667, 0.4425], ["C", 0.8333, 0.1667, 0.4425], ["Si", 1.0, 0.5, 0.3989], ["Si", 0.1667, 0.8333, 0.3989], ["Si", 0.0, 0.0, 0.3989], ["Si", 0.1667, 0.3333, 0.3989], ["Si", 0.3333, 0.6667, 0.3989], ["Si", 0.3333, 0.1667, 0.3989], ["Si", 0.5, 0.5, 0.3989], ["Si", 0.6667, 0.8333, 0.3989], ["Si", 0.5, 1.0, 0.3989], ["Si", 0.6667, 0.3333, 0.3989], ["Si", 0.8333, 0.6667, 0.3989], ["Si", 0.8333, 0.1667, 0.3989], ["C", 0.1667, 0.6667, 0.3844], ["C", 0.3333, 0.0, 0.3844], ["C", 0.1667, 0.1667, 0.3844], ["C", 0.3333, 0.5, 0.3844], ["C", 0.5, 0.8333, 0.3844], ["C", 0.5, 0.3333, 0.3844], ["C", 0.6667, 0.6667, 0.3844], ["C", 0.8333, 0.0, 0.3844], ["C", 0.6667, 0.1667, 0.3844], ["C", 0.8333, 0.5, 0.3844], ["C", 0.0, 0.8333, 0.3844], ["C", 0.0, 0.3333, 0.3844], ["H", 0.1667, 0.6667, 0.3597], ["H", 0.3333, 0.0, 0.3597], ["H", 0.1667, 0.1667, 0.3597], ["H", 0.3333, 0.5, 0.3597], ["H", 0.5, 0.8333, 0.3597], ["H", 0.5, 0.3333, 0.3597], ["H", 0.6667, 0.6667, 0.3597], ["H", 0.8333, 0.0, 0.3597], ["H", 0.6667, 0.1667, 0.3597], ["H", 0.8333, 0.5, 0.3597], ["H", 0.0, 0.8333, 0.3597], ["H", 0.0, 0.3333, 0.3597], ["Si", 0.9958, 0.4966, 0.0003], ["Si", 0.1642, 0.8286, 0.9998], ["Si", 0.998, 0.9965, 0.0002], ["Si", 0.1606, 0.3298, 0.9997], ["Si", 0.3282, 0.6633, 0.0008], ["Si", 0.3282, 0.1646, 0.9996], ["Si", 0.4957, 0.4983, 0.0003], ["Si", 0.6685, 0.8316, 0.9985], ["Si", 0.5049, 0.9983, 0.0006], ["Si", 0.6625, 0.3283, 0.0011], ["Si", 0.833, 0.6672, 0.9977], ["Si", 0.8335, 0.1676, 0.0015], ["C", 0.1632, 0.6634, 0.0147], ["C", 0.3342, 0.9983, 0.0125], ["C", 0.1642, 0.1651, 0.0149], ["C", 0.3293, 0.4973, 0.0146], ["C", 0.4986, 0.829, 0.0138], ["C", 0.4967, 0.3312, 0.0137], ["C", 0.6657, 0.6643, 0.0136], ["C", 0.832, 0.9993, 0.0145], ["C", 0.6662, 0.1651, 0.0159], ["C", 0.83, 0.4982, 0.0137], ["C", 0.9995, 0.8307, 0.0145], ["C", 0.9984, 0.3329, 0.0151], ["Si", 0.1657, 0.6661, 0.0581], ["Si", 0.3333, 0.9999, 0.0573], ["Si", 0.166, 0.1667, 0.0579], ["Si", 0.3323, 0.4996, 0.0579], ["Si", 0.4999, 0.8324, 0.0576], ["Si", 0.4991, 0.3332, 0.0577], ["Si", 0.6668, 0.6666, 0.0573], ["Si", 0.8329, 1.0, 0.0578], ["Si", 0.6668, 0.1665, 0.0586], ["Si", 0.8328, 0.5004, 0.0575], ["Si", 0.9996, 0.8327, 0.0577], ["Si", 0.9999, 0.3335, 0.0582], ["C", 0.1667, 0.5, 0.0723], ["C", 0.3333, 0.8333, 0.0723], ["C", 0.1667, 1.0, 0.0723], ["C", 0.3333, 0.3333, 0.0723], ["C", 0.5, 0.6667, 0.0723], ["C", 0.5, 0.1667, 0.0723], ["C", 0.6667, 0.5, 0.0723], ["C", 0.8333, 0.8333, 0.0723], ["C", 0.6667, 1.0, 0.0723], ["C", 0.8333, 0.3333, 0.0723], ["C", 0.0, 0.6667, 0.0723], ["C", 0.0, 0.1667, 0.0723], ["Si", 0.1667, 0.5, 0.1159], ["Si", 0.3333, 0.8333, 0.1159], ["Si", 0.1667, 1.0, 0.1159], ["Si", 0.3333, 0.3333, 0.1159], ["Si", 0.5, 0.6667, 0.1159], ["Si", 0.5, 0.1667, 0.1159], ["Si", 0.6667, 0.5, 0.1159], ["Si", 0.8333, 0.8333, 0.1159], ["Si", 0.6667, 1.0, 0.1159], ["Si", 0.8333, 0.3333, 0.1159], ["Si", 0.0, 0.6667, 0.1159], ["Si", 0.0, 0.1667, 0.1159], ["C", 0.1667, 0.6667, 0.1304], ["C", 0.3333, 0.0, 0.1304], ["C", 0.1667, 0.1667, 0.1304], ["C", 0.3333, 0.5, 0.1304], ["C", 0.5, 0.8333, 0.1304], ["C", 0.5, 0.3333, 0.1304], ["C", 0.6667, 0.6667, 0.1304], ["C", 0.8333, 0.0, 0.1304], ["C", 0.6667, 0.1667, 0.1304], ["C", 0.8333, 0.5, 0.1304], ["C", 0.0, 0.8333, 0.1304], ["C", 0.0, 0.3333, 0.1304], ["Si", 0.1667, 0.6667, 0.1738], ["Si", 0.3333, 0.0, 0.1738], ["Si", 0.1667, 0.1667, 0.1738], ["Si", 0.3333, 0.5, 0.1738], ["Si", 0.5, 0.8333, 0.1738], ["Si", 0.5, 0.3333, 0.1738], ["Si", 0.6667, 0.6667, 0.1738], ["Si", 0.8333, 0.0, 0.1738], ["Si", 0.6667, 0.1667, 0.1738], ["Si", 0.8333, 0.5, 0.1738], ["Si", 0.0, 0.8333, 0.1738], ["Si", 0.0, 0.3333, 0.1738], ["C", 1.0, 0.5, 0.1882], ["C", 0.1667, 0.8333, 0.1882], ["C", 0.0, 0.0, 0.1882], ["C", 0.1667, 0.3333, 0.1882], ["C", 0.3333, 0.6667, 0.1882], ["C", 0.3333, 0.1667, 0.1882], ["C", 0.5, 0.5, 0.1882], ["C", 0.6667, 0.8333, 0.1882], ["C", 0.5, 1.0, 0.1882], ["C", 0.6667, 0.3333, 0.1882], ["C", 0.8333, 0.6667, 0.1882], ["C", 0.8333, 0.1667, 0.1882], ["Si", 1.0, 0.5, 0.2318], ["Si", 0.1667, 0.8333, 0.2318], ["Si", 0.0, 0.0, 0.2318], ["Si", 0.1667, 0.3333, 0.2318], ["Si", 0.3333, 0.6667, 0.2318], ["Si", 0.3333, 0.1667, 0.2318], ["Si", 0.5, 0.5, 0.2318], ["Si", 0.6667, 0.8333, 0.2318], ["Si", 0.5, 1.0, 0.2318], ["Si", 0.6667, 0.3333, 0.2318], ["Si", 0.8333, 0.6667, 0.2318], ["Si", 0.8333, 0.1667, 0.2318], ["C", 0.1667, 0.6667, 0.2463], ["C", 0.3333, 0.0, 0.2463], ["C", 0.1667, 0.1667, 0.2463], ["C", 0.3333, 0.5, 0.2463], ["C", 0.5, 0.8333, 0.2463], ["C", 0.5, 0.3333, 0.2463], ["C", 0.6667, 0.6667, 0.2463], ["C", 0.8333, 0.0, 0.2463], ["C", 0.6667, 0.1667, 0.2463], ["C", 0.8333, 0.5, 0.2463], ["C", 0.0, 0.8333, 0.2463], ["C", 0.0, 0.3333, 0.2463], ["H", 0.1667, 0.6667, 0.2709], ["H", 0.3333, 0.0, 0.2709], ["H", 0.1667, 0.1667, 0.2709], ["H", 0.3333, 0.5, 0.2709], ["H", 0.5, 0.8333, 0.2709], ["H", 0.5, 0.3333, 0.2709], ["H", 0.6667, 0.6667, 0.2709], ["H", 0.8333, 0.0, 0.2709], ["H", 0.6667, 0.1667, 0.2709], ["H", 0.8333, 0.5, 0.2709], ["H", 0.0, 0.8333, 0.2709], ["H", 0.0, 0.3333, 0.2709], ["Be", 0.1298, 0.2234, 0.7389], ["O", 0.0118, 0.4611, 0.7662], ["Be", 0.0083, 0.5724, 0.7913], ["N", 0.849, 0.527, 0.7226], ["Be", 0.5012, 0.8344, 0.6812], ["O", 0.031, 0.0789, 0.8667], ["Be", 0.1758, 0.1583, 0.6826], ["O", 0.3091, 0.6472, 0.9622], ["Be", 0.3372, 0.9971, 0.6801], ["N", 0.346, 0.6679, 0.6704], ["O", 0.1623, 0.3077, 0.6683], ["Be", 0.9095, 0.3073, 0.785], ["Be", 0.9178, 0.1351, 0.8875], ["O", 0.0228, 0.8271, 0.7178], ["Be", 0.2226, 0.7029, 0.764], ["N", 0.669, 0.8491, 0.6692], ["Be", 0.4108, 0.1471, 0.8787], ["Be", 0.9887, 0.9892, 0.8356], ["O", 0.0598, 0.8847, 0.9109], ["Be", 0.3934, 0.776, 0.8978], ["Be", 0.2057, 0.6673, 0.8725], ["Be", 0.8736, 0.146, 0.8332], ["Be", 0.6778, 0.1695, 0.7548], ["Be", 0.708, 0.733, 0.766], ["Be", 0.1879, 0.6162, 0.6872], ["Be", 0.5758, 0.8923, 0.9435], ["Be", 0.9866, 0.3222, 0.9463], ["Be", 0.149, 0.8033, 0.8281], ["Be", 0.2249, 0.9201, 0.7874], ["O", 0.4729, 0.9753, 0.6676], ["O", 0.1798, 0.1783, 0.9134], ["N", 0.5482, 0.9032, 0.9076], ["Be", 0.8292, 0.3174, 0.901], ["O", 0.1965, 0.3598, 0.8632], ["O", 0.5012, 0.8497, 0.7189], ["Be", 0.8462, 0.9629, 0.9458], ["O", 0.5513, 0.4138, 0.7206], ["O", 0.3293, 0.4693, 0.9167], ["Be", 0.3166, 0.4966, 0.952], ["Be", 0.0, 0.5423, 0.7328], ["O", 0.4945, 0.3202, 0.9175], ["O", 0.0431, 0.4898, 0.6701], ["O", 0.3209, 0.1888, 0.8589], ["Be", 0.5401, 0.5725, 0.7345], ["O", 0.486, 0.4937, 0.668], ["Be", 0.8095, 0.4932, 0.8842], ["Be", 0.9947, 0.9089, 0.749], ["Be", 0.6939, 0.4013, 0.7357], ["N", 0.8715, 0.7565, 0.7674], ["Be", 0.8873, 0.6875, 0.7356], ["O", 0.9842, 0.4876, 0.9617], ["Be", 0.5187, 0.0407, 0.9031], ["O", 0.7871, 0.0216, 0.7151], ["Be", 0.8642, 0.754, 0.8468], ["Be", 0.6933, 0.6953, 0.9415], ["N", 0.0156, 0.8477, 0.8293], ["O", 0.3567, 0.0472, 0.9091], ["Be", 0.2173, 0.7142, 0.9433], ["O", 0.8715, 0.5017, 0.8118], ["O", 0.1533, 0.8066, 0.9618], ["O", 0.2417, 0.1955, 0.7191], ["O", 0.8679, 0.0134, 0.8155], ["Be", 0.9816, 0.8469, 0.6839], ["Be", 0.6779, 0.1646, 0.9517], ["Be", 0.8129, 0.5392, 0.6871], ["O", 0.1912, 0.1794, 0.8075], ["N", 0.3812, 0.6537, 0.8685], ["Be", 0.9037, 0.1354, 0.7376], ["Be", 0.1687, 0.3262, 0.9196], ["O", 0.8099, 0.4565, 0.9175], ["Be", 0.4212, 0.7738, 0.8421], ["Be", 0.0058, 0.8419, 0.9461], ["N", 0.8533, 0.1785, 0.6703], ["O", 0.8572, 0.9956, 0.9105], ["Be", 0.7062, 0.9608, 0.8925], ["O", 0.4096, 0.1882, 0.7563], ["N", 0.9884, 0.3048, 0.9062], ["O", 0.6565, 0.3006, 0.9638], ["O", 0.2877, 0.8132, 0.8456], ["N", 0.7786, 0.354, 0.8633], ["Be", 0.2983, 0.1422, 0.825], ["N", 0.1487, 0.3276, 0.9597], ["Be", 0.5512, 0.4093, 0.6847], ["Be", 0.3745, 0.6923, 0.7311], ["N", 0.0055, 0.0066, 0.6722], ["Be", 0.6637, 0.8704, 0.7296], ["O", 0.0339, 0.2951, 0.7212], ["Be", 0.4922, 0.9956, 0.7286], ["O", 0.0741, 0.5243, 0.8587], ["O", 0.3218, 0.1417, 0.6677], ["N", 0.9927, 0.0673, 0.7555], ["O", 0.3221, 0.9706, 0.7172], ["N", 0.8418, 0.6737, 0.9574], ["Be", 0.8411, 0.0168, 0.7787], ["Be", 0.1461, 0.1542, 0.9512], ["Be", 0.4909, 0.4642, 0.9257], ["Be", 0.5458, 0.8835, 0.7837], ["Be", 0.1098, 0.4087, 0.7482], ["O", 0.5516, 0.8683, 0.821], ["N", 0.7682, 0.0782, 0.8628], ["Be", 0.2755, 0.0687, 0.7378], ["Be", 0.7364, 0.126, 0.6983], ["Be", 0.7124, 0.9161, 0.838], ["Be", 0.4538, 0.1096, 0.7801], ["Be", 0.4482, 0.5977, 0.8963], ["O", 0.6789, 0.7246, 0.7211], ["O", 0.3708, 0.7055, 0.7703], ["Be", 0.7188, 0.4207, 0.7938], ["O", 0.8354, 0.1858, 0.9629], ["O", 0.6729, 0.3885, 0.6695], ["O", 0.791, 0.6028, 0.8643], ["Be", 0.8413, 0.0114, 0.6804], ["O", 0.1601, 0.9797, 0.7643], ["O", 0.394, 0.5594, 0.7203], ["Be", 0.169, 0.8152, 0.7112], ["O", 0.5454, 0.0059, 0.9633], ["O", 0.1992, 0.3573, 0.7655], ["Be", 0.0876, 0.4035, 0.877], ["N", 0.3503, 0.0365, 0.8099], ["O", 0.6906, 0.3217, 0.7668], ["Be", 0.8817, 0.547, 0.9466], ["N", 0.1769, 0.6619, 0.7247], ["N", 0.5527, 0.5816, 0.7723], ["Be", 0.3505, 0.1772, 0.9276], ["O", 0.4712, 0.4986, 0.9629], ["Be", 0.2087, 0.8856, 0.9092], ["Be", 0.4039, 0.9815, 0.8382], ["N", 0.6031, 0.6224, 0.9089], ["O", 0.3621, 0.4828, 0.814], ["Be", 0.4051, 0.2902, 0.7335], ["O", 0.5264, 0.0186, 0.7673], ["O", 0.5114, 0.0888, 0.864], ["O", 0.6124, 0.4278, 0.8172], ["Be", 0.0332, 0.0113, 0.9008], ["O", 0.3008, 0.163, 0.9622], ["Be", 0.2368, 0.3367, 0.7985], ["O", 0.935, 0.2975, 0.8192], ["Be", 0.1135, 0.0848, 0.7796], ["Be", 0.0167, 0.3093, 0.6834], ["O", 0.6344, 0.1492, 0.719], ["O", 0.1767, 0.844, 0.6696], ["O", 0.8228, 0.1676, 0.7663], ["Be", 0.9259, 0.4184, 0.8402], ["N", 0.1301, 0.7401, 0.7903], ["N", 0.001, 0.9949, 0.9608], ["Be", 0.7164, 0.7418, 0.6862], ["Be", 0.3145, 0.5012, 0.8488], ["Be", 0.3925, 0.5559, 0.6853], ["N", 0.8335, 0.6888, 0.6714], ["Be", 0.5271, 0.4931, 0.8026], ["Be", 0.1951, 0.2137, 0.871], ["Be", 0.4155, 0.5925, 0.7827], ["N", 0.6823, 0.8369, 0.9587], ["N", 0.2316, 0.7437, 0.9071], ["O", 0.6842, 0.8795, 0.7675], ["Be", 0.6388, 0.3255, 0.9278], ["O", 0.7431, 0.7955, 0.854], ["Be", 0.6937, 0.6718, 0.8787], ["Be", 0.6843, 0.1755, 0.8619], ["O", 0.6642, 0.1907, 0.9157], ["Be", 0.7378, 0.4635, 0.8407], ["Be", 0.9749, 0.7729, 0.7946]]}, "definitions": "The barrier for holes is the channel's valence edge less the insulator's, and that for electrons is the insulator's conduction edge less the channel's. By our own rule, the glass's valence edge passes over one filled level for every 20 anions, which in oxides usually puts it 0.2 to 0.7 eV under the highest, and with nitrogen can put it further. Its conduction edge passes over up to as many empty levels that are spread over fewer than ten atoms.", "run_times": ["r²SCAN and HSE06 on the channel's crystal (8 atoms): 8 s on 16 vCPUs (Intel Xeon).", "melt, quench and vibrations of the glass with PET-MAD, 6 runs (161 atoms): 1,662 to 3,516 s each on 4 vCPUs (AMD EPYC, Intel Xeon).", "r²SCAN relaxation of the glass in the DFT code, 6 runs (161 atoms): 75 to 212 s each on 16 vCPUs (AMD EPYC).", "levels of the glass in the DFT code, once with HSE06 and twice with dielectric-dependent PBE0, 6 runs (161 atoms): 147 to 275 s each on 16 vCPUs (AMD EPYC).", "melt and quench of the insulator on the channel with PET-MAD, 10 runs (330 atoms): 1,388 to 2,759 s each on 16 vCPUs (AMD EPYC).", "r²SCAN relaxation of the stack in the DFT code, 10 runs (426 atoms): 173 to 332 s each on 16 vCPUs (Intel Xeon)."]}